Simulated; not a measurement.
{"title": "Selective deposition: binding and first reactions of EtSH [ethanethiol] on amorphous Al₂O₃ with 7.2 OH per nm²", "notation": "A star marks what is bound to the surface.", "series": [{"series": "Selective deposition: EtSH [ethanethiol] on each surface", "what_changes": "the surface"}, {"series": "Selective deposition: each inhibitor on amorphous Al₂O₃ with 7.2 OH per nm²", "what_changes": "the inhibitor"}], "method": {"slab": "The slab was cut from a glass that the learned potential PET-MAD-S 1.6 quenched from the melt, and that r²SCAN+rVV10 relaxed to zero stress. Its lower part is held, and carries three split water molecules. That potential placed the water, and annealed the slab, and r²SCAN+rVV10 then chose among several forms. For this record DFT relaxed all but the 52 held atoms of the slab's 111 (Al₃₆H₁₄O₆₁), in a periodic cell of 10.36 by 10.70 Å at 90° (1.11 nm²) that is 30 Å high.", "dft": "Plane-wave PAW DFT, with a cutoff of 540 eV (around which the plane waves fade out), the Γ point alone, Gaussian smearing of 0.01 eV and a dipole correction. Each gas is one molecule in a box, at the same cutoff. Structures were converged on r²SCAN+rVV10's own forces, to 0.03 eV/Å unless a doubt says otherwise, by our optimiser, in which a learned potential only chooses the next point. Each energy is then a single point with a search for lower electronic states, magnetic ones included. The values in HSE06-D3(BJ), optB88-vdW, rev-vdW-DF2 and ωB97M-V are such single points on r²SCAN+rVV10's structures, and not those methods' own minima or saddles.", "search_for_poses": "Poses of the whole molecule were proposed by the learned potential PET-MAD-S 1.6.0 and another learned potential, from 240 starts and by brief heating. DFT relaxed 6 of the lowest. The bound state is the lowest that stayed whole, of those and of the reactions' own starts, and a lower one may exist.", "search_for_reactions": "The sorts of reaction were chosen by rule, from the molecule's groups and the face's sites. Each was searched with the potential PET-MAD (PET-MAD-S 1.6, learned from r²SCAN without spin), with D3(BJ) added, from many docked starts at a few sites of each kind and from the lowest poses, by climbing from half-made bonds and by driving them. A second search with a learned potential proposed further paths. DFT followed the likeliest paths of the likeliest sorts, going by their tops and by how firmly their products are held. A product is its own path's, and a lower one may lie at another site. A saddle has a negative curvature in DFT, and was followed down on both sides. No barrier was searched for between the gas, the bound state and a path's own start, unless its outcome or doubts say so. A lower path, or another reaction altogether, may exist.", "warnings": "The optimiser's points go through the program's interface for dynamics, which can warn of a trajectory's energy whenever the search jumps to an unrelated structure. A real change of electronic state at a given structure shows against its single point, and is then listed as a doubt.", "states": "All of these are r²SCAN+rVV10's, unless a key names another method. An atom's number is its place in the cell, and a bonded neighbour is any atom within about 1.3 times the sum of the covalent radii, which at a saddle can be a mere contact. Energies count from the surface before the step, with any arriving gas far away. An imaginary wavenumber is from DFT's curvature along a direction that the optimiser's model gave, so its size is a lower limit. A slab's gap and edges are those of the whole thin slab at its k-points, surface states and underside included, so they aren't the material's own. Where a molecule has no bound empty level, its LUMO is a state of its box. The dipole is the whole cell's, and is positive where its positive end is on top. Lists of vibrations hold the other atoms still, and so can give a smaller imaginary one. Positions are those of the molecule and the atoms that hold it, with the vacuum along +z."}, "known_errors": ["This method's transition states missed our check against measurements: r²SCAN+rVV10 put 18 of 19, mostly of small molecules on silicon and metals, lower against the gas than experiments do, and was off by 0.38 eV on average (76% of their mean size, or 3.7 decades in a rate at 250 °C), and rev-vdW-DF2 by 0.30 eV (59%). A second check judged r²SCAN+rVV10's mean errors by pass marks that we fixed beforehand. Its measurements are mostly of small molecules, and its desorptions mostly of weakly bound ones, near 200 K. The 55 free-energy barriers to desorption from metals were 22% off, mostly too high, which passes, but is no better than guessing one value for all (rev-vdW-DF2 was 30% off, mostly too low, and misses). Without Au and Ag r²SCAN+rVV10's error is 32%, which would miss. The 31 on bare oxides and graphite were 18% off, which passes (rev-vdW-DF2 was 29% off, and misses). The 20 prefactors of desorption were 1.5 decades off, mostly too high, which only just passes, but is no better than guessing one value for all. The 16 free-energy barriers to a first reaction on metals were 26% off, mostly too low, which misses (rev-vdW-DF2 was 26% off, mostly too low, and misses). The 14 free-energy barriers to a layer's decomposition on metals were 51% off, mostly too high, which misses, and is no better than guessing one value for all (rev-vdW-DF2 was 50% off, and misses). The worst was four times too high, in a perfect layer that left its fragments no free site, and 3 more layers gave no value. The 10 chances that a precursor reacts at a collision were 4.2 decades off, too high in 8, which misses, and is no better than guessing one value for all (rev-vdW-DF2 was 4.0 decades off, too high in 8, and misses). About half of those references are our estimates from the dose that saturates a face, whereas the calculation is for its best site. The 12 chances that H₂ or CH₄ reacts at a collision with a metal were 1.6 decades off, too high in 12, which passes (rev-vdW-DF2 was 1.0 decades off, too high in 10, and passes). The 43 full layers' densities were 27% off, which misses. On metals the outcome was right for 42 of 43 molecules that react on heating, and 18 of 27 that leave whole, which misses. Another 5 of its slowest cases hadn't ended. No rate was checked for a precursor of Mo, Ru or Hf, on a native oxide, or for any precursor on a layer.", "In r²SCAN+rVV10, 39 bound states moved by 0.02 eV on average (1% of the binding), and by 0.2 eV at most. The tops of 34 fastest reactions moved by 0.11 eV (11% of the barrier): four were lower by 0.1 to 0.5 eV, and three were higher, the worst by 0.8 and 1.2 eV. Once a slower reaction's top fell by 0.5 eV, which made it the fastest. Both searches share their potentials and their rules for sites, so they can miss the same path.", "Outside the rates, energies are electronic ones, extrapolated to no smearing, with no zero-point, thermal or entropy terms and no spin–orbit coupling. They hold for this slab and coverage, and the slab's size wasn't varied for this case.", "The face is one ideal slab, without steps, defects or impurities other than any that its description names, and it carries one such molecule in each cell.", "These are calculated steps on ideal slabs, and no forecast of whether or where a film grows, even where the methods agree. A rule that we built on such steps called 22 of 50 published cases of selective deposition rightly (44%), where always saying “no selectivity” gets 25.", "The Al₂O₃ slab isn't in its lowest form. The values here count from the slab as it was prepared, unless they say otherwise."], "doubts": ["This is one patch of 1.1 nm² of one glass, whose sites differ from each other and from other patches'."], "binding": {"value": {"quantity": "adsorption energy, which is negative where it binds. With its sign turned it's the barrier to desorption, if none lies in the way of adsorption", "eV": {"r²SCAN+rVV10": -0.85, "HSE06-D3(BJ)": -0.89, "optB88-vdW": -0.9, "rev-vdW-DF2": -0.76, "ωB97M-V": -0.86}, "agreement": "The slab's 5 methods with dispersion agree on the sign, and span 0.14 eV, or 16% of r²SCAN+rVV10's value."}, "relaxed_poses_above_the_lowest_in_r²SCAN+rVV10_eV": "0.00, 0.03, 0.04, 0.08, 0.14, 0.15. These are the relaxations' own energies, before any search for a lower magnetic state.", "held_by": "1 bond between its S and the face's Al", "shortest_distances_Å": {"its S to the face's Al": 2.55}, "states": {"the surface alone": {"bonded_neighbours_Å": {"O81": "Al62 1.79, Al65 1.80, Al89 1.85", "Al89": "O90 1.82, O81 1.85, O71 1.85, O56 1.88, O78 1.93"}, "bader_charges_e": {"O81": -1.72, "Al89": 2.59}, "gap_eV": {"r²SCAN+rVV10": 4.59, "HSE06-D3(BJ)": 5.68}, "band_edges_from_the_vacuum_eV": {"r²SCAN+rVV10": {"highest_filled": -6.72, "lowest_empty": -2.14}, "HSE06-D3(BJ)": {"highest_filled": -7.6, "lowest_empty": -1.92}}, "dipole_e_Å": -0.24}, "the free molecule": {"bonded_neighbours_Å": {"S114": "H120 1.34, C113 1.82"}, "bader_charges_e": {"S114": 0.0}, "homo_lumo_gap_eV": {"r²SCAN+rVV10": 5.41, "HSE06-D3(BJ)": 5.79}}, "the bound molecule": {"bonded_neighbours_Å": {"O81": "Al62 1.77, Al65 1.78, Al89 1.88", "Al89": "O90 1.83, O71 1.87, O81 1.88, O78 1.96, O56 2.04, S114 2.55", "S114": "H120 1.34, C113 1.83, Al89 2.55"}, "bader_charges_e": {"O81": -1.72, "Al89": 2.59, "S114": -0.1, "sum over the atoms from the gas": 0.02}, "gap_eV": {"r²SCAN+rVV10": 4.63, "HSE06-D3(BJ)": 5.67}, "dipole_e_Å": 0.11}}, "vibrations": {"method": "r²SCAN+rVV10, harmonic, with imaginary wavenumbers written as negative", "moving_atoms": "C2H6S", "zero_point_energy_less_the_reactants_eV": 0.06, "wavenumbers_per_cm": [3134, 3102, 3088, 3041, 3025, 2667, 1491, 1476, 1471, 1406, 1295, 1262, 1115, 1069, 986, 870, 753, 649, 496, 334, 268, 173, 126, 98, 95, 75, 55]}, "positions_Å": "O56 8.60 5.93 13.54; Al62 6.03 3.34 13.76; Al65 5.14 6.14 14.31; O71 8.92 6.78 15.95; O78 6.48 7.15 14.85; O81 6.02 4.70 14.89; Al89 7.61 5.62 15.30; O90 8.66 4.13 15.37; C112 5.88 7.77 18.18; C113 5.45 6.32 18.08; S114 6.83 5.18 17.68; H115 5.00 8.39 18.38; H116 6.60 7.91 18.99; H117 6.32 8.12 17.25; H118 5.00 5.96 19.00; H119 4.73 6.17 17.27; H120 7.77 5.77 18.44"}, "reactions": [{"sort": "condensation of its S–H with the face's O–H group", "equation": "OH* + EtSH → SEt* + H₂O (path 1 of 2)", "reacting_bonds": {"where_the_path's_search_began": "in place of an OH bonded to one Al, with the molecule's hydrogen going straight to the OH", "bonds_to_form": ["H120–O106", "Al75–S114"], "bonds_to_break": ["S114–H120"], "bonds_free_to_break_or_stay": ["Al75–O106"]}, "outcome": "One saddle was found on the path. DFT relaxed another start at this site to a minimum with the by-product still adsorbed, and that gives the products on the surface. No way to it was joined.", "values": [{"quantity": "barrier, from the bound molecule to the highest saddle", "eV": {"r²SCAN+rVV10": 0.99, "HSE06-D3(BJ)": 1.01, "optB88-vdW": 1.05, "ωB97M-V": 1.13}}, {"quantity": "energy of the highest saddle, from the reactants apart", "eV": {"r²SCAN+rVV10": 0.14, "HSE06-D3(BJ)": 0.12, "optB88-vdW": 0.15, "rev-vdW-DF2": 0.21, "ωB97M-V": 0.27}, "agreement": "The slab's 5 methods with dispersion agree on the sign, and span 0.15 eV, or 107% of r²SCAN+rVV10's value."}, {"quantity": "reaction energy with all the products on the surface, from the reactants apart", "eV": {"r²SCAN+rVV10": -0.52, "HSE06-D3(BJ)": -0.68, "optB88-vdW": -0.53, "rev-vdW-DF2": -0.45, "ωB97M-V": -0.52}, "agreement": "The slab's 5 methods with dispersion agree on the sign, and span 0.23 eV, or 44% of r²SCAN+rVV10's value."}, {"quantity": "reaction energy with the by-product in the gas, from the reactants apart"}, {"quantity": "desorption energy of the by-product, which includes the surface's relaxation afterwards, with no barrier searched for", "eV": {"r²SCAN+rVV10": 0.72, "HSE06-D3(BJ)": 0.69, "optB88-vdW": 0.67, "rev-vdW-DF2": 0.64, "ωB97M-V": 0.67}, "agreement": "The slab's 5 methods with dispersion agree on the sign, and span 0.08 eV, or 11% of r²SCAN+rVV10's value."}], "states": [{"state": "the path's start", "is": "a minimum", "energy_eV": -0.58, "lengths_Å": {"H120–O106": 2.21, "Al75–S114": 3.87, "S114–H120": 1.35, "Al75–O106": 1.73}, "bonded_neighbours_Å": {"Al75": "O106 1.73, O90 1.79, O77 1.86, O100 1.88, O79 2.14", "O106": "H107 0.96, Al75 1.73", "S114": "H120 1.35, C113 1.83", "H120": "S114 1.35"}, "bader_charges_e": {"Al75": 2.59, "O106": -1.42, "S114": -0.1, "H120": 0.05, "sum over the atoms from the gas": 0.02}, "gap_eV": {"r²SCAN+rVV10": 3.91, "HSE06-D3(BJ)": 4.72}, "dipole_e_Å": -0.32}, {"state": "the saddle", "is": "a saddle", "energy_eV": 0.14, "lengths_Å": {"H120–O106": 1.18, "Al75–S114": 2.76, "S114–H120": 1.68, "Al75–O106": 1.84}, "angles_deg": {"S114–H120–O106": 147, "Al75–O106–H120": 90, "H120–S114–Al75": 52, "O106–Al75–S114": 70}, "imaginary_wavenumber_per_cm": 539, "bonded_neighbours_Å": {"Al75": "O90 1.77, O106 1.84, O100 1.85, O77 1.89, S114 2.76", "O106": "H107 0.97, H120 1.18, Al75 1.84", "S114": "H120 1.68, C113 1.83, Al75 2.76", "H120": "O106 1.18, S114 1.68"}, "bader_charges_e": {"Al75": 2.58, "O106": -1.34, "S114": -0.61, "H120": 0.49}, "gap_eV": {"r²SCAN+rVV10": 3.43, "HSE06-D3(BJ)": 4.18}, "dipole_e_Å": -0.35, "other_bonds_since_the_reactants": "Al75–O79 parted"}, {"state": "the path's end", "is": "a minimum", "energy_eV": -0.13, "lengths_Å": {"Al75–S114": 2.33, "S114–H120": 2.39, "Al75–O106": 2.02}, "bonded_neighbours_Å": {"Al75": "O90 1.78, O77 1.91, O100 1.91, O106 2.02, S114 2.33", "O106": "H120 0.97, H107 0.99, Al75 2.02", "S114": "C113 1.84, Al75 2.33", "H120": "O106 0.97"}, "bader_charges_e": {"Al75": 2.55, "O106": -1.33, "S114": -0.8, "H120": 0.62}, "gap_eV": {"r²SCAN+rVV10": 3.35, "HSE06-D3(BJ)": 4.11}, "dipole_e_Å": -0.25, "other_bonds_since_the_reactants": "Al75–O79 parted"}, {"state": "the surface after the step", "is": "a minimum", "lengths_Å": {"Al75–S114": 2.21}, "bonded_neighbours_Å": {"Al75": "O90 1.78, O77 1.85, O100 1.90, O79 2.18, S114 2.21", "S114": "C113 1.84, Al75 2.21"}, "bader_charges_e": {"Al75": 2.54, "S114": -0.84}, "gap_eV": {"r²SCAN+rVV10": 3.07, "HSE06-D3(BJ)": 3.81}, "band_edges_from_the_vacuum_eV": {"r²SCAN+rVV10": {"highest_filled": -5.35, "lowest_empty": -2.28}, "HSE06-D3(BJ)": {"highest_filled": -5.88, "lowest_empty": -2.06}}, "dipole_e_Å": -0.34}, {"state": "the leaving gas", "is": "a molecule of H₂O", "lengths_Å": {"H120–O106": 0.96}, "bonded_neighbours_Å": {"O106": "H120 0.96, H107 0.96", "H120": "O106 0.96"}, "bader_charges_e": {"O106": -1.13, "H120": 0.57}, "homo_lumo_gap_eV": {"r²SCAN+rVV10": 7.22, "HSE06-D3(BJ)": 7.97}}, {"state": "the products together on the surface", "bonded_neighbours_Å": {"Al75": "O90 1.79, O77 1.86, O100 1.94, O79 1.97, S114 2.27", "O106": "H107 0.96, H120 0.99", "S114": "C113 1.84, Al75 2.27", "H120": "O106 0.99"}, "bader_charges_e": {"Al75": 2.54, "O106": -1.21, "S114": -0.79, "H120": 0.59}, "gap_eV": {"r²SCAN+rVV10": 3.37, "HSE06-D3(BJ)": 4.13}, "dipole_e_Å": -0.19}], "vibrations_at_its_top": {"method": "r²SCAN+rVV10, harmonic, with imaginary wavenumbers written as negative", "moving_atoms": "C2H7AlOS", "zero_point_energy_less_the_reactants_eV": -0.01, "wavenumbers_per_cm": [3727, 3105, 3082, 3054, 3038, 2980, 1556, 1508, 1477, 1472, 1385, 1295, 1269, 1146, 1054, 1037, 980, 802, 773, 737, 677, 538, 504, 429, 362, 330, 304, 261, 193, 163, 153, 113, 91, 65, 53, -530]}, "positions_Å": {"the saddle": "Al75 9.05 2.53 16.05; O77 9.42 1.02 14.97; O90 8.69 4.11 15.36; O100 7.63 1.42 16.47; O106 10.66 2.57 16.95; H107 11.41 3.08 16.63; C112 7.12 5.50 18.28; C113 8.53 5.03 18.61; S114 8.64 3.21 18.69; H115 6.42 5.20 19.06; H116 7.08 6.59 18.18; H117 6.76 5.04 17.36; H118 9.24 5.39 17.86; H119 8.84 5.42 19.58; H120 10.11 2.96 17.91", "the surface after the step": "Al75 9.16 2.51 15.85; O77 9.41 0.91 14.93; O79 10.66 2.92 14.32; O90 8.66 4.14 15.35; O100 7.58 1.56 16.32; C112 9.47 4.85 18.78; C113 10.63 4.29 17.98; S114 10.45 2.48 17.65; H115 9.35 4.33 19.73; H116 9.62 5.92 18.98; H117 8.53 4.76 18.22; H118 10.74 4.81 17.03; H119 11.56 4.39 18.54"}}, {"sort": "scission of its S–H bond", "equation": "EtSH → SEt* + H*, by S–H scission", "reacting_bonds": {"where_the_path's_search_began": "with the molecule's H brought to an O atom bonded to three Al, and its S to an Al atom bonded to five O, across the bond between those", "bonds_to_form": ["H120–O81", "S114–Al89"], "bonds_to_break": ["S114–H120"], "bonds_free_to_break_or_stay": ["O81–Al89"]}, "outcome": "One saddle was found on the path.", "values": [{"quantity": "barrier, from the bound molecule to the highest saddle", "eV": {"r²SCAN+rVV10": 0.65, "HSE06-D3(BJ)": 0.64, "optB88-vdW": 0.69, "rev-vdW-DF2": 0.64, "ωB97M-V": 0.8}, "agreement": "The slab's 5 methods with dispersion span 0.16 eV, or 25% of r²SCAN+rVV10's value."}, {"quantity": "energy of the highest saddle, from the reactants apart", "eV": {"r²SCAN+rVV10": -0.2, "HSE06-D3(BJ)": -0.25, "optB88-vdW": -0.21, "rev-vdW-DF2": -0.13, "ωB97M-V": -0.06}, "agreement": "The slab's 5 methods with dispersion agree on the sign, and span 0.19 eV, or 95% of r²SCAN+rVV10's value."}, {"quantity": "reaction energy with all the products on the surface, from the reactants apart", "eV": {"r²SCAN+rVV10": -0.27, "HSE06-D3(BJ)": -0.35, "optB88-vdW": -0.28, "rev-vdW-DF2": -0.18, "ωB97M-V": -0.23}, "agreement": "The slab's 5 methods with dispersion agree on the sign, and span 0.17 eV, or 63% of r²SCAN+rVV10's value."}], "states": [{"state": "the saddle", "is": "a saddle", "energy_eV": -0.2, "lengths_Å": {"H120–O81": 1.2, "S114–Al89": 2.4, "S114–H120": 1.66, "O81–Al89": 2.19}, "angles_deg": {"S114–H120–O81": 149, "Al89–O81–H120": 74, "H120–S114–Al89": 62, "O81–Al89–S114": 74}, "imaginary_wavenumber_per_cm": 600, "bonded_neighbours_Å": {"O81": "H120 1.20, Al62 1.80, Al65 1.81, Al89 2.19", "Al89": "O90 1.82, O71 1.82, O78 1.92, O56 2.12, O81 2.19, S114 2.40", "S114": "H120 1.66, C113 1.84, Al89 2.40", "H120": "O81 1.20, S114 1.66"}, "bader_charges_e": {"O81": -1.6, "Al89": 2.57, "S114": -0.65, "H120": 0.47, "sum over the atoms from the gas": -0.11}, "gap_eV": {"r²SCAN+rVV10": 4.31, "HSE06-D3(BJ)": 5.09}, "dipole_e_Å": -0.24}, {"state": "the path's end", "is": "a minimum", "energy_eV": -0.27, "lengths_Å": {"H120–O81": 1.02, "O81–Al89": 2.46}, "bonded_neighbours_Å": {"O81": "H120 1.02, Al65 1.81, Al62 1.81", "Al89": "O71 1.79, O90 1.81, O78 1.92, O56 2.30, S114 2.30", "S114": "C113 1.84, Al89 2.30", "H120": "O81 1.02"}, "bader_charges_e": {"O81": -1.57, "Al89": 2.55, "S114": -0.78, "H120": 0.6, "sum over the atoms from the gas": -0.13}, "gap_eV": {"r²SCAN+rVV10": 3.82, "HSE06-D3(BJ)": 4.57}, "dipole_e_Å": -0.3, "other_bonds_since_the_reactants": "O56–Al89 parted"}]}, {"sort": "condensation of its S–H with the face's O–H group", "equation": "OH* + EtSH → SEt* + H₂O (path 2 of 2)", "reacting_bonds": {"where_the_path's_search_began": "at an Al atom bonded to four O, beside an OH bonded to one Al", "bonds_to_form": ["H120–O109", "Al80–S114"], "bonds_to_break": ["S114–H120"], "bonds_free_to_break_or_stay": ["Al73–O109"]}, "outcome": "One saddle was found on the path. At the path's start a proton had already moved. Driven back in DFT, that crossed a saddle at about -0.45 eV in r²SCAN+rVV10, which isn't clearly above the rest of the path.", "doubts": ["Some of these results are doubtful; see the notes after them."], "values": [{"quantity": "barrier, from the bound molecule to the highest saddle", "eV": {"r²SCAN+rVV10": 0.67, "HSE06-D3(BJ)": 0.64, "optB88-vdW": 0.82, "rev-vdW-DF2": 0.75, "ωB97M-V": 0.8}, "agreement": "The slab's 5 methods with dispersion span 0.18 eV, or 27% of r²SCAN+rVV10's value."}, {"quantity": "energy of the highest saddle, from the reactants apart", "eV": {"r²SCAN+rVV10": -0.18, "HSE06-D3(BJ)": -0.25, "optB88-vdW": -0.09, "rev-vdW-DF2": -0.02, "ωB97M-V": -0.06}, "agreement": "The slab's 5 methods with dispersion agree on the sign, and span 0.23 eV, or 128% of r²SCAN+rVV10's value."}, {"quantity": "reaction energy with all the products on the surface, from the reactants apart", "eV": {"r²SCAN+rVV10": -0.18, "HSE06-D3(BJ)": -0.26, "optB88-vdW": -0.09, "rev-vdW-DF2": -0.02, "ωB97M-V": -0.07}, "agreement": "The slab's 5 methods with dispersion agree on the sign, and span 0.24 eV, or 133% of r²SCAN+rVV10's value."}, {"quantity": "reaction energy with the by-product in the gas, from the reactants apart"}, {"quantity": "desorption energy of the by-product, which includes the surface's relaxation afterwards, with no barrier searched for", "eV": {"r²SCAN+rVV10": 1.15, "HSE06-D3(BJ)": 1.02, "optB88-vdW": 1.03, "rev-vdW-DF2": 0.98, "ωB97M-V": 1.05}, "agreement": "The slab's 5 methods with dispersion agree on the sign, and span 0.17 eV, or 15% of r²SCAN+rVV10's value."}], "states": [{"state": "the saddle", "is": "a saddle", "energy_eV": -0.18, "lengths_Å": {"H120–O109": 1.1, "S114–H120": 1.79, "Al73–O109": 1.95}, "angles_deg": {"S114–H120–O109": 163, "Al73–O109–H120": 104, "H120–S114–Al80": 94}, "imaginary_wavenumber_per_cm": 61, "bonded_neighbours_Å": {"Al73": "O57 1.83, O76 1.84, O82 1.87, O85 1.90, O109 1.95", "Al80": "O61 1.74, O69 1.80, O76 1.85, O46 1.91, S114 2.60", "O109": "H110 0.96, H120 1.10, Al73 1.95", "S114": "C113 1.83, Al80 2.60", "H120": "O109 1.10"}, "bader_charges_e": {"Al80": 2.57, "O109": -1.29, "S114": -0.67, "H120": 0.53}, "gap_eV": {"r²SCAN+rVV10": 3.32, "HSE06-D3(BJ)": 4.06}, "dipole_e_Å": -0.29, "other_bonds_since_the_reactants": "O69–H108 formed, and O79–H108 parted"}, {"state": "the path's end", "is": "a minimum", "energy_eV": -0.18, "lengths_Å": {"H120–O109": 1.08, "Al80–S114": 2.59, "S114–H120": 1.84, "Al73–O109": 1.96}, "bonded_neighbours_Å": {"Al73": "O57 1.83, O76 1.84, O82 1.86, O85 1.90, O109 1.96", "Al80": "O61 1.74, O69 1.80, O76 1.85, O46 1.91, S114 2.59", "O109": "H110 0.97, H120 1.08, Al73 1.96", "S114": "C113 1.83, Al80 2.59", "H120": "O109 1.08"}, "bader_charges_e": {"Al80": 2.57, "O109": -1.29, "S114": -0.68, "H120": 0.55}, "gap_eV": {"r²SCAN+rVV10": 3.34, "HSE06-D3(BJ)": 4.07}, "dipole_e_Å": -0.29, "other_bonds_since_the_reactants": "O69–H108 formed, and O79–H108 parted"}, {"state": "the surface after the step", "is": "a minimum", "lengths_Å": {"Al80–S114": 2.43}, "bonded_neighbours_Å": {"Al73": "O57 1.76, O76 1.79, O85 1.79, O82 1.81", "Al80": "O61 1.75, O69 1.81, O76 1.89, O46 1.99, S114 2.43", "S114": "C113 1.82, Al80 2.43"}, "bader_charges_e": {"Al73": 2.58, "Al80": 2.56, "S114": -0.71}, "gap_eV": {"r²SCAN+rVV10": 2.9, "HSE06-D3(BJ)": 3.61}, "band_edges_from_the_vacuum_eV": {"r²SCAN+rVV10": {"highest_filled": -5.52, "lowest_empty": -2.61}, "HSE06-D3(BJ)": {"highest_filled": -6.03, "lowest_empty": -2.41}}, "dipole_e_Å": -0.55, "other_bonds_since_the_reactants": "O69–H108 formed, and O79–H108 and Al83–O85 parted"}], "notes_on_the_results": {"doubts": ["Its top has no imaginary vibration among the atoms that were moved, so it's very flat, or needs more of the face to move.", "By the path's start, O79–H108 parted too. The energies include that."]}}], "rates": {"about": "Rates are by transition-state theory, from each named method's energies on r²SCAN+rVV10's structures, with a value for each temperature. The spread is the range of the methods' logarithms. rev-vdW-DF2 and optB88-vdW are close kin, so their agreement shows little. Gases are ideal, with their translation, rigid rotation, symmetry number and spin. Calculated vibrations are r²SCAN+rVV10's harmonic ones, of the whole molecule and of the surface's light atoms that it engages. A small imaginary one counts as real, and any under 50 cm⁻¹ is raised to that. Estimated vibrations come from a rule of ours, which turns a gas's rigid motions into soft vibrations and is fitted to calculated ones, so their prefactors are only typical ones. On 919 calculated states, most of them outside that fit, it misses the free energy's thermal part by 12% on average (about 13-fold in a rate at 280 °C), and by far more with bulky ligands, so it's shifted to match a like calculated state where there is one. Every site is taken to cover 0.2 nm², to match the calculated one, to ignore its neighbours and to trap each molecule that strikes it while it's empty. Desorption follows from that by detailed balance. “At once” marks a constant over kT/h, about 10¹³ s⁻¹, where this theory fails and no spread is given. A reaction's rate is how fast an unreacted site is converted for good, if that were its only reaction. A product can fall back until its by-product leaves, or until a further step uses it up, which is assumed to take a second. Only the time that a site spends unreacted is counted, so a rate can exceed that step's. The rate includes the wait for a molecule, so it can't exceed the collisions, and methods that all reach that limit may still differ on the barrier. Tunnelling, other conformers and a weakly bound molecule's free gliding are left out, so the spread isn't the whole error. These are single steps on an ideal face, and not rates of growth.", "celsius": [150, 250, 350, 450], "gas_pressure_Pa": 10, "log10_collisions_with_a_site_per_second": [4.5, 4.5, 4.4, 4.4], "the_whole_molecule": {"vibrations": "calculated", "entropy_of_adsorption_J_per_mol_K_at_250_C_and_1_bar": -168, "desorption": {"log10_prefactor_per_second_at_250_C": 17.0, "arrhenius_activation_energy_eV_at_250_C": {"r²SCAN+rVV10": 0.73, "rev-vdW-DF2": 0.64, "optB88-vdW": 0.78, "HSE06-D3(BJ)": 0.77, "ωB97M-V": 0.74}, "log10_rate_constant_per_second": {"r²SCAN+rVV10": [8.3, 10.0, 11.1, 11.9], "rev-vdW-DF2": [9.4, 10.9, 11.8, 12.5], "optB88-vdW": [7.7, 9.5, 10.7, 11.5], "HSE06-D3(BJ)": [7.9, 9.7, 10.8, 11.7], "ωB97M-V": [8.2, 9.9, 11.1, 11.9], "spread": [1.7, 1.4, 1.1, 1.0]}}, "log10_share_of_sites_taken_if_it_did_not_react": {"r²SCAN+rVV10": [-3.8, -5.6, -6.7, -7.5], "rev-vdW-DF2": [-4.9, -6.4, -7.4, -8.1], "optB88-vdW": [-3.2, -5.0, -6.3, -7.1], "HSE06-D3(BJ)": [-3.4, -5.2, -6.4, -7.3], "ωB97M-V": [-3.7, -5.5, -6.6, -7.5], "spread": [1.7, 1.4, 1.1, 1.0]}}, "reactions": [{"equation": "OH* + EtSH → SEt* + H₂O (path 1 of 2)", "vibrations": "calculated", "over_its_transition_state_from_the_bound_molecule": {"log10_prefactor_per_second_at_250_C": 12.1, "arrhenius_activation_energy_eV_at_250_C": {"r²SCAN+rVV10": 0.92, "rev-vdW-DF2": 0.9, "optB88-vdW": 0.98, "HSE06-D3(BJ)": 0.94, "ωB97M-V": 1.06}, "log10_rate_constant_per_second": {"r²SCAN+rVV10": [1.2, 3.3, 4.7, 5.7], "rev-vdW-DF2": [1.4, 3.4, 4.8, 5.9], "optB88-vdW": [0.4, 2.7, 4.2, 5.3], "HSE06-D3(BJ)": [1.0, 3.1, 4.5, 5.6], "ωB97M-V": [-0.5, 1.9, 3.5, 4.7], "spread": [1.9, 1.5, 1.3, 1.2]}}, "log10_reverse_rate_constant_per_second": {"r²SCAN+rVV10": [5.8, 7.0, 7.8, 8.4], "rev-vdW-DF2": [5.8, 7.0, 7.8, 8.4], "optB88-vdW": [5.6, 6.8, 7.7, 8.3], "HSE06-D3(BJ)": [4.2, 5.7, 7.4], "ωB97M-V": [4.3, 5.8, 6.8, 7.5]}, "desorption_of_its_by_product": {"log10_prefactor_per_second_at_250_C": 15.8, "arrhenius_activation_energy_eV_at_250_C": {"r²SCAN+rVV10": 0.6, "rev-vdW-DF2": 0.52, "optB88-vdW": 0.56, "HSE06-D3(BJ)": 0.58, "ωB97M-V": 0.56}, "log10_rate_constant_per_second": {"r²SCAN+rVV10": [8.6, 10.0, 11.0, 11.6], "rev-vdW-DF2": [9.6, 10.8, 11.6, 12.2], "optB88-vdW": [9.2, 10.4, 11.3, 11.9], "HSE06-D3(BJ)": [8.9, 10.3, 11.1, 11.8], "ωB97M-V": [9.2, 10.5, 11.3, 11.9], "spread": [1.0, 0.8, 0.6, 0.6]}}, "log10_chance_that_a_colliding_molecule_reacts_before_it_leaves": {"rev-vdW-DF2": [-8.0, -7.4, -7.0], "optB88-vdW": [-7.3, -6.8, -6.5, -6.3], "HSE06-D3(BJ)": [-6.9, -6.6, -6.3, -6.1], "ωB97M-V": [-8.7, -8.0, -7.5]}, "log10_rate_per_site_per_second_if_it_were_the_only_reaction": {"rev-vdW-DF2": [-3.5, -2.9], "optB88-vdW": [-2.8, -2.4, -2.1, -1.9], "HSE06-D3(BJ)": [-2.4, -2.1, -1.9, -1.7], "ωB97M-V": [-4.2, -3.6, -3.1, -2.7]}}, {"equation": "EtSH → SEt* + H*, by S–H scission", "note": "By r²SCAN+rVV10 at 150 °C its product mostly falls back, so its rate rests on the assumed further step, and would be higher if that is quicker.", "vibrations": "calculated and estimated", "over_its_transition_state_from_the_bound_molecule": {"log10_prefactor_per_second_at_250_C": 12.1, "log10_rate_constant_per_second": {"r²SCAN+rVV10": [5.3, 6.6, 7.5, 8.1], "rev-vdW-DF2": [5.4, 7.6, 8.2], "optB88-vdW": [4.7, 6.1, 7.8], "HSE06-D3(BJ)": [5.3, 6.6, 7.5, 8.1], "ωB97M-V": [3.4, 7.0]}}, "log10_rate_per_site_per_second_if_it_were_the_only_reaction": {"r²SCAN+rVV10": [-11.2, -11.7, -12.1, -12.3], "rev-vdW-DF2": [-12.2, -12.5, -12.8, -12.9], "optB88-vdW": [-11.0, -11.6, -11.9, -12.2], "HSE06-D3(BJ)": [-10.2, -10.9, -11.4, -11.8], "ωB97M-V": [-11.7, -12.1, -12.4, -12.6], "spread": [1.6, 1.4, 1.1]}}, {"equation": "OH* + EtSH → SEt* + H₂O (path 2 of 2)", "vibrations": "calculated and estimated", "over_its_transition_state_from_the_bound_molecule": {"log10_prefactor_per_second_at_250_C": 12.1, "log10_rate_constant_per_second": {"r²SCAN+rVV10": [5.0, 7.3, 8.0], "rev-vdW-DF2": [4.1, 5.6, 7.4], "optB88-vdW": [3.3, 4.9, 6.1, 6.9], "HSE06-D3(BJ)": [5.4, 7.5, 8.2], "ωB97M-V": [3.5, 6.3]}}, "log10_rate_per_site_per_second_if_it_were_the_only_reaction": {"rev-vdW-DF2": [-8.9, -6.6, -5.0, -3.9], "optB88-vdW": [-8.6, -4.8, -3.7], "HSE06-D3(BJ)": [-6.6, -4.7, -3.5], "ωB97M-V": [-9.2, -6.8, -5.2, -4.1]}}]}, "run_times": ["placing of the adsorbate's starts, by geometry alone: 3 s on 4 vCPUs (Intel Xeon).", "relaxations with a learned potential, and not DFT, 2 runs (120 atoms): 2 to 40 s each on one shared H100.", "anneals by molecular dynamics, and relaxations with a learned potential, and not DFT, 4 runs (117 to 120 atoms): 38 to 86 s each on one shared H100.", "search for poses with the learned potential PET-MAD-S 1.6.0 and D3 (120 atoms): 1,379 s on 16 vCPUs (AMD EPYC).", "r²SCAN+rVV10 relaxation, with the learned potential PET-MAD choosing the steps, 15 runs (111 to 120 atoms): 34 to 116 s each on 16 vCPUs (AMD EPYC, Intel Xeon).", "r²SCAN+rVV10 single point, with a search for lower electronic states, 19 runs (111 to 120 atoms): 36 to 107 s each on 16 vCPUs (AMD EPYC, Intel Xeon).", "r²SCAN+rVV10 relaxation of a molecule in the DFT code, with the learned potential PET-MAD choosing the steps, 3 runs (3 to 9 atoms): 17 to 34 s each on 8 vCPUs (AMD EPYC).", "r²SCAN+rVV10 single point of a molecule in the DFT code, with a search for lower electronic states, 3 runs (3 to 9 atoms): 19 to 28 s each on 8 vCPUs (AMD EPYC).", "search for the step's paths with the learned potential PET-MAD and D3(BJ), 2 runs (120 atoms): 5,905 to 6,239 s each on 16 vCPUs (AMD EPYC).", "first guesses at the step's saddles with the learned potential PET-MAD and D3(BJ), 2 runs (120 atoms): 415 to 468 s each on 16 vCPUs (AMD EPYC).", "searches for saddles and their ends with a learned potential, and not DFT, 6 runs (120 atoms): 28 to 278 s each on one shared H100.", "turning groups about their bonds, with no energies, 2 runs: 2 s each on 4 vCPUs (AMD EPYC).", "checks of the proposed structures with the learned potential PET-MAD and D3(BJ), 2 runs (120 atoms): 381 to 482 s each on 8 vCPUs (AMD EPYC).", "r²SCAN+rVV10 search for saddles and their ends in the DFT code, with the learned potential PET-MAD choosing the steps, 4 runs (120 atoms): 386 to 1,644 s each on 16 vCPUs (AMD EPYC, Intel Xeon).", "rev-vdW-DF2 single point of a molecule in the DFT code, with a search for lower electronic states, 3 runs (3 to 9 atoms): 15 to 22 s each on 8 vCPUs (AMD EPYC).", "optB88-vdW single point of a molecule in the DFT code, with a search for lower electronic states, 3 runs (3 to 9 atoms): 14 to 23 s each on 8 vCPUs (AMD EPYC, Intel Xeon).", "HSE06-D3(BJ) single point of a molecule in the DFT code, with a search for lower electronic states, 3 runs (3 to 9 atoms): 15 to 21 s each on 8 vCPUs (AMD EPYC, Intel Xeon).", "ωB97M-V single point of a molecule in the DFT code, with a search for lower electronic states, 3 runs (3 to 9 atoms): 55 to 63 s each on 8 vCPUs (AMD EPYC, Intel Xeon).", "rev-vdW-DF2 single point, with a search for lower electronic states, 3 runs (111 to 120 atoms): 30 to 54 s each on 16 vCPUs (AMD EPYC).", "optB88-vdW single point, with a search for lower electronic states, 3 runs (111 to 120 atoms): 36 to 43 s each on 16 vCPUs (AMD EPYC).", "HSE06-D3(BJ) single point, with a search for lower electronic states (111 atoms): 14 s on one H200.", "ωB97M-V single point, with a search for lower electronic states, 2 runs (111 to 120 atoms): 21 to 23 s each on one H200.", "rev-vdW-DF2 single points on 3 structures in the DFT code, with a search for lower electronic states (120 atoms): 146 s on 16 vCPUs (AMD EPYC).", "optB88-vdW single points on 3 structures in the DFT code, with a search for lower electronic states (120 atoms): 141 s on 16 vCPUs (AMD EPYC).", "HSE06-D3(BJ) single points on 3 structures in the DFT code, with a search for lower electronic states (120 atoms): 48 s on one H100.", "ωB97M-V single points on 3 structures in the DFT code, with a search for lower electronic states (120 atoms): 83 s on one H100.", "rev-vdW-DF2 single points on 4 structures in the DFT code, with a search for lower electronic states, 2 runs (120 atoms): 195 to 211 s each on 16 vCPUs (AMD EPYC).", "optB88-vdW single points on 4 structures in the DFT code, with a search for lower electronic states, 2 runs (120 atoms): 176 to 209 s each on 16 vCPUs (AMD EPYC).", "HSE06-D3(BJ) single points on 4 structures in the DFT code, with a search for lower electronic states, 2 runs (120 atoms): 46 to 56 s each on one H100.", "ωB97M-V single points on 4 structures in the DFT code, with a search for lower electronic states (120 atoms): 81 s on one H200.", "ωB97M-V single points on 4 structures in the DFT code, with a search for lower electronic states (120 atoms): 104 s on one H100.", "r²SCAN+rVV10 force constants by finite differences in the DFT code, 13 runs (111 to 120 atoms): 87 to 959 s each on 16 vCPUs (AMD EPYC, Intel Xeon).", "r²SCAN+rVV10 force constants by finite differences in the DFT code, 2 runs (3 to 9 atoms): 74 to 168 s each on 8 vCPUs (AMD EPYC).", "HSE06-D3(BJ) single point, with a search for lower electronic states (120 atoms): 16 s on one H100.", "HSE06-D3(BJ) single point, with a search for lower electronic states (120 atoms): 577 s on 16 vCPUs (AMD EPYC).", "ωB97M-V single point, with a search for lower electronic states (120 atoms): 906 s on 16 vCPUs (AMD EPYC)."]}